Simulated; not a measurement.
{"material": "amorphous SiO₂/largely crystalline HfO₂ with an oxide layer of Sn, at 10.9×10¹⁴ cations/cm²", "family": "thinner and thicker dipole layers between amorphous silica and largely crystalline hafnia", "design": {"dopant": "Sn", "codopant": null, "share": 50, "cations": 12}, "added_cations_1e14_per_cm2": {"Sn": 10.88}, "method": "Learned potentials made this structure. NEP89 quenched the two films, and PET-MAD relaxed them, and then, with every mass set to 25 u, melted the middle of the stack at 5000 K, held it at 3200 K for 4.5 ps, cooled it to 1400 K in 9 ps and then to 100 K, and relaxed it. r²SCAN at 500 eV (PAW, Γ point, dipole correction) then relaxed it for up to 12 steps, towards 0.12 eV/Å. Atoms tagged 0 stayed where the potentials put them, and those tagged 2 moved as one body. The undoped stacks' and crystalline oxides' values were calculated beforehand in the DFT code, with the same PAW files. A threshold shift is the vacuum step of a blank, which is the same stack with a layer of HfO₂, less this stack's. The blank's layer has as many cations as this one. What HSE06 adds to the blank is taken from a blank with eight. No cell was tested for whether bonds still join the silica to the hafnia.", "check_against_measurements": "At this dose the method failed its check. With La, Al and Y, mean shifts from the blank were 0.37 V off, where predicting no shift gives 0.29, though the three came out in the measured order. From the stack with no layer, which wasn't the check's zero, they were 0.20 V off. The measured values were interpolated or scaled from other doses, and the other elements and quantities are unchecked at this one. No measured shift was compared for Sn.", "limits": "There is no silicon channel, gate metal or fixed charge, and the layer was put at the interface by hand. The potentials have no explicit long-range electrostatics. PET-MAD's energies favour large dipoles more than r²SCAN's do, so it probably exaggerates differences between layers. The slab's free faces can set its gap. The melt's height is fixed by an assumed volume for each oxide, which the added thickness mostly repeats.", "note": "This is one small glass. Its step scatters from glass to glass by 0.6 to 1.2 V, depending on the layer, so only the mean of many is a prediction. A state's shares are as the DFT code divides it among the atoms, and another division would give other shares.", "zero_of_the_shifts": "The blank only adds HfO₂ to HfO₂, which should shift nothing, yet its vacuum step lies 0.41 ± 0.05 V from that of the stack with no layer, for an unknown cause. So the zero of these shifts is unsure by about that much, and those from the blank were mostly more negative than the measured ones.", "threshold_shift_of_all_cells_V": {"mean": 0.073, "standard_error": 0.07, "cells": 122, "mean_from_the_stack_with_no_layer": 0.473}, "r2SCAN": {"vacuum_step_hafnia_less_silica_eV": -1.728, "slab_gap_eV": 2.786, "highest_filled_state_shares": {"Si": 0.0, "O": 0.95, "Hf": 0.05, "Sn": 0.0}, "lowest_empty_state_shares": {"Si": 0.03, "O": 0.6, "Hf": 0.04, "Sn": 0.33}, "threshold_shift_V": 0.123, "largest_force_left_eV_per_angstrom": 0.081, "dopants": {"Sn": {"effective_coordination_number": 5.03, "oxygen_bond_angstrom": 2.039, "share_of_its_oxygens_on_Si": 0.38, "share_of_its_oxygens_on_Hf": 0.56}}, "Si_O_Si_bridges": 39, "oxygens_on_one_Si": 18, "O_O_bonds": 0}, "structure_from_the_learned_potentials": {"cell_angstrom": [10.5, 10.5, 31.0], "elements": "Si Si Si O Si O Si O O O O Si Si Si Si O O Si O Si Si O O Si O Si O O Si O O Si O Si O Si Si O Si Si Si O O O O O O O O Si O O O O Si O O O O O O O O O O O O O O O O O O Hf Hf O O O O O O O O O Hf O O O O O O O O Hf O O O Hf O Hf O O Hf O Hf Hf Hf O O O Hf O O Hf Hf O O Hf O O Hf Hf O O O Hf Hf O O Hf Hf O Hf O O O O Hf Hf O O Hf O O O Sn O O Sn O O O O O O Sn Sn O O O Sn O O Sn Sn O Sn Sn O O O O Sn O O Sn O O Sn O", "tags": "101111000111011101011101101001101000010001110000010101001001000001010111211112112111222122212111221211221122222222112222112121111211212112121221111111111111111111111111111111111111", "positions_angstrom": [[4.093, 4.529, 12.502], [4.583, 10.281, 6.362], [4.429, 7.012, 10.854], [8.28, 8.588, 17.924], [9.501, 9.29, 12.18], [8.045, 3.808, 10.353], [7.96, 3.932, 8.748], [3.571, 0.845, 5.604], [2.392, 4.998, 7.866], [5.264, 3.87, 11.523], [5.753, 6.766, 9.931], [2.891, 7.851, 15.541], [2.43, 1.911, 6.121], [2.84, 0.846, 11.512], [5.246, 2.435, 10.778], [6.58, 1.54, 10.885], [4.439, 0.126, 7.965], [7.774, 5.399, 15.081], [9.932, 1.533, 7.62], [1.254, 3.243, 12.275], [8.077, 1.179, 11.322], [2.938, 0.482, 9.945], [4.771, 2.489, 9.143], [7.925, 8.276, 14.365], [5.382, 0.099, 14.454], [3.667, 1.329, 8.766], [3.167, 6.588, 9.931], [2.744, 3.464, 5.693], [8.448, 7.494, 6.919], [4.222, 1.632, 11.756], [0.162, 4.158, 11.556], [3.612, 7.319, 6.649], [5.49, 9.047, 17.601], [7.721, 10.218, 6.18], [0.664, 5.128, 6.0], [2.115, 6.365, 8.698], [6.062, 6.389, 8.388], [2.834, 10.167, 12.66], [2.249, 4.91, 6.241], [8.604, 1.15, 8.474], [9.87, 1.815, 6.016], [0.084, 0.503, 15.669], [10.105, 8.671, 10.793], [8.821, 6.466, 10.588], [9.361, 3.34, 5.679], [0.924, 1.578, 5.552], [7.606, 2.42, 8.289], [9.434, 7.773, 8.197], [8.337, 8.736, 5.878], [9.865, 7.371, 9.746], [4.711, 6.505, 7.527], [8.66, 2.205, 12.434], [7.852, 10.403, 7.793], [3.987, 4.133, 14.053], [9.651, 4.77, 6.423], [9.295, 4.494, 7.995], [0.701, 6.509, 9.455], [6.132, 10.405, 5.835], [3.072, 6.178, 5.593], [8.153, 10.173, 11.953], [4.128, 8.732, 6.063], [7.008, 7.414, 7.613], [8.808, 6.131, 6.088], [6.715, 4.896, 8.377], [2.352, 7.602, 7.659], [6.671, 8.214, 13.388], [8.712, 0.802, 5.437], [0.736, 2.829, 13.792], [2.51, 1.845, 7.748], [9.017, 1.008, 10.01], [4.504, 8.533, 11.419], [2.618, 4.065, 12.01], [8.655, 1.625, 25.49], [8.566, 6.711, 21.423], [6.2, 1.503, 19.17], [5.057, 1.075, 17.358], [8.516, 5.007, 13.656], [8.625, 3.376, 23.535], [0.182, 3.336, 16.395], [2.048, 0.932, 18.237], [0.971, 8.611, 25.563], [1.641, 7.014, 21.071], [7.44, 4.997, 21.002], [9.959, 5.106, 21.931], [4.78, 5.113, 24.019], [8.659, 8.617, 25.499], [8.622, 10.364, 23.543], [1.54, 0.029, 20.986], [5.9, 3.366, 23.723], [3.41, 1.618, 25.502], [8.628, 6.875, 23.534], [4.34, 1.605, 21.966], [0.655, 6.87, 23.734], [3.721, 3.462, 21.301], [1.801, 2.986, 20.755], [7.312, 3.246, 18.573], [3.411, 8.608, 25.49], [7.369, 6.866, 25.116], [0.319, 8.656, 18.18], [10.035, 5.121, 24.021], [5.038, 5.063, 17.628], [2.694, 0.969, 15.207], [7.364, 3.371, 25.116], [3.376, 6.847, 23.542], [0.796, 8.673, 20.189], [3.508, 10.319, 21.372], [10.035, 8.616, 24.032], [3.37, 10.37, 23.545], [3.371, 3.358, 23.536], [3.409, 5.104, 25.496], [10.036, 1.619, 24.028], [0.969, 1.619, 25.558], [0.966, 5.119, 25.554], [7.367, 10.368, 25.124], [6.604, 8.24, 19.106], [5.283, 6.775, 19.816], [0.648, 3.369, 23.737], [2.12, 10.364, 25.133], [6.22, 8.614, 25.547], [0.649, 10.366, 23.75], [8.561, 3.302, 21.411], [8.704, 2.85, 17.123], [6.214, 5.117, 25.545], [2.938, 8.842, 19.727], [8.656, 5.125, 25.486], [0.481, 1.596, 20.052], [9.541, 10.164, 17.604], [9.855, 8.682, 21.873], [7.421, 1.691, 21.024], [2.119, 6.861, 25.126], [3.701, 6.824, 21.159], [9.899, 6.906, 19.929], [4.779, 1.618, 24.025], [4.458, 8.626, 21.917], [6.217, 1.624, 25.548], [9.855, 1.58, 21.843], [7.612, 6.371, 18.719], [4.787, 8.612, 24.023], [0.908, 5.064, 20.342], [5.895, 10.368, 23.739], [0.61, 5.356, 18.413], [2.119, 3.365, 25.124], [5.901, 6.863, 23.725], [2.919, 5.102, 20.206], [8.218, 2.148, 15.333], [3.639, 10.057, 18.11], [4.414, 0.53, 19.725], [5.189, 3.267, 19.935], [8.345, 10.237, 21.326], [9.722, 10.289, 19.775], [7.968, 7.001, 15.359], [2.797, 8.905, 16.753], [2.853, 6.238, 15.968], [4.614, 5.166, 21.981], [7.408, 8.267, 21.115], [1.652, 1.945, 16.546], [9.465, 6.863, 17.876], [9.914, 3.438, 19.966], [10.454, 10.438, 13.012], [6.225, 5.053, 14.972], [8.879, 4.861, 11.751], [9.225, 8.206, 13.347], [7.683, 0.828, 17.531], [6.2, 4.931, 19.201], [4.913, 9.084, 13.264], [6.886, 10.164, 19.791], [4.467, 4.783, 15.825], [1.22, 5.097, 16.54], [2.729, 3.722, 16.552], [8.006, 9.596, 15.373], [4.25, 7.919, 14.703], [10.087, 1.599, 18.11], [6.307, 10.45, 16.192], [1.637, 8.249, 14.566], [1.522, 1.772, 11.619], [1.563, 10.167, 14.275], [10.469, 6.576, 16.184], [4.345, 6.1, 12.207], [9.625, 1.673, 14.087], [8.427, 4.731, 16.424]]}, "structure_after_r2SCAN": {"cell_angstrom": [10.5, 10.5, 31.0], "elements": "Si Si Si O Si O Si O O O O Si Si Si Si O O Si O Si Si O O Si O Si O O Si O O Si O Si O Si Si O Si Si Si O O O O O O O O Si O O O O Si O O O O O O O O O O O O O O O O O O Hf Hf O O O O O O O O O Hf O O O O O O O O Hf O O O Hf O Hf O O Hf O Hf Hf Hf O O O Hf O O Hf Hf O O Hf O O Hf Hf O O O Hf Hf O O Hf Hf O Hf O O O O Hf Hf O O Hf O O O Sn O O Sn O O O O O O Sn Sn O O O Sn O O Sn Sn O Sn Sn O O O O Sn O O Sn O O Sn O", "tags": "101111000111011101011101101001101000010001110000010101001001000001010111211112112111222122212111221211221122222222112222112121111211212112121221111111111111111111111111111111111111", "positions_angstrom": [[4.128, 4.576, 12.324], [4.583, 10.281, 6.362], [4.452, 7.036, 10.778], [8.217, 8.341, 17.593], [9.544, 9.322, 12.088], [8.026, 3.803, 10.348], [7.96, 3.932, 8.748], [3.571, 0.845, 5.604], [2.392, 4.998, 7.866], [5.321, 3.926, 11.398], [5.795, 6.756, 9.925], [2.934, 7.776, 15.152], [2.43, 1.911, 6.121], [2.902, 0.875, 11.502], [5.29, 2.454, 10.736], [6.603, 1.536, 10.87], [4.439, 0.126, 7.965], [7.844, 5.311, 14.925], [9.932, 1.533, 7.62], [1.321, 3.331, 12.108], [8.1, 1.183, 11.298], [2.95, 0.497, 9.945], [4.771, 2.489, 9.143], [7.963, 8.234, 14.199], [5.541, 0.168, 14.128], [3.667, 1.329, 8.766], [3.186, 6.57, 9.906], [2.744, 3.464, 5.693], [8.448, 7.494, 6.919], [4.263, 1.692, 11.742], [0.21, 4.128, 11.282], [3.612, 7.319, 6.649], [5.437, 8.959, 17.191], [7.721, 10.218, 6.18], [0.664, 5.128, 6.0], [2.115, 6.365, 8.698], [6.062, 6.389, 8.388], [2.937, 10.138, 12.563], [2.249, 4.91, 6.241], [8.604, 1.15, 8.474], [9.87, 1.815, 6.016], [0.131, 0.39, 15.386], [10.122, 8.696, 10.708], [8.84, 6.486, 10.59], [9.361, 3.34, 5.679], [0.924, 1.578, 5.552], [7.606, 2.42, 8.289], [9.434, 7.773, 8.197], [8.337, 8.736, 5.878], [9.879, 7.375, 9.72], [4.711, 6.505, 7.527], [8.711, 2.228, 12.374], [7.852, 10.403, 7.793], [3.984, 4.1, 13.846], [9.651, 4.77, 6.423], [9.295, 4.494, 7.995], [0.71, 6.504, 9.457], [6.132, 10.405, 5.835], [3.072, 6.178, 5.593], [8.17, 10.182, 11.935], [4.128, 8.732, 6.063], [7.008, 7.414, 7.613], [8.808, 6.131, 6.088], [6.715, 4.896, 8.377], [2.352, 7.602, 7.659], [6.724, 8.202, 13.213], [8.712, 0.802, 5.437], [0.76, 3.1, 13.652], [2.51, 1.845, 7.748], [9.046, 1.004, 9.999], [4.545, 8.584, 11.232], [2.66, 4.167, 11.776], [8.596, 1.45, 24.991], [8.496, 6.518, 20.867], [6.14, 1.366, 18.851], [4.976, 1.03, 16.992], [8.712, 4.954, 13.589], [8.565, 3.201, 23.036], [0.237, 3.257, 16.195], [2.11, 0.917, 17.95], [0.911, 8.436, 25.064], [1.58, 6.884, 20.602], [7.301, 4.796, 20.762], [9.895, 4.921, 21.398], [4.72, 4.939, 23.521], [8.599, 8.443, 25.0], [8.563, 10.19, 23.044], [1.464, -0.128, 20.536], [5.84, 3.192, 23.224], [3.35, 1.443, 25.003], [8.568, 6.701, 23.035], [4.253, 1.44, 21.479], [0.595, 6.695, 23.235], [3.586, 3.288, 20.857], [1.662, 2.893, 20.312], [7.281, 3.161, 18.415], [3.351, 8.434, 24.991], [7.309, 6.692, 24.617], [0.276, 8.62, 17.675], [9.975, 4.947, 23.522], [5.189, 5.166, 17.296], [2.667, 1.028, 14.844], [7.304, 3.196, 24.617], [3.316, 6.672, 23.043], [0.717, 8.527, 19.682], [3.424, 10.15, 20.915], [9.976, 8.442, 23.534], [3.31, 10.196, 23.046], [3.311, 3.183, 23.037], [3.349, 4.93, 24.997], [9.976, 1.444, 23.529], [0.909, 1.445, 25.059], [0.906, 4.945, 25.055], [7.307, 10.194, 24.625], [6.523, 8.092, 18.732], [5.196, 6.666, 19.458], [0.588, 3.194, 23.238], [2.06, 10.19, 24.634], [6.16, 8.44, 25.048], [0.589, 10.192, 23.251], [8.502, 3.138, 20.89], [8.792, 2.809, 17.077], [6.154, 4.943, 25.046], [2.841, 8.72, 19.212], [8.596, 4.951, 24.988], [0.456, 1.418, 19.612], [9.429, 9.987, 17.137], [9.813, 8.504, 21.386], [7.359, 1.489, 20.656], [2.059, 6.686, 24.628], [3.603, 6.654, 20.759], [9.898, 6.78, 19.418], [4.719, 1.444, 23.526], [4.382, 8.464, 21.425], [6.157, 1.449, 25.05], [9.83, 1.495, 21.357], [7.611, 6.21, 18.671], [4.727, 8.438, 23.524], [0.86, 4.95, 19.85], [5.835, 10.193, 23.24], [0.622, 5.296, 17.94], [2.06, 3.19, 24.625], [5.841, 6.689, 23.226], [2.857, 4.956, 19.736], [8.383, 2.187, 15.24], [3.6, 9.957, 17.695], [4.404, 0.332, 19.32], [5.047, 3.106, 19.484], [8.276, 10.027, 20.89], [9.624, 10.125, 19.351], [7.92, 6.935, 15.182], [2.683, 8.996, 16.213], [2.925, 6.208, 15.669], [4.541, 4.971, 21.488], [7.343, 8.112, 20.735], [1.739, 1.926, 16.289], [9.351, 6.614, 17.4], [9.793, 3.299, 19.324], [10.542, 10.452, 12.82], [6.354, 4.782, 14.759], [8.966, 4.843, 11.664], [9.3, 8.218, 13.257], [7.61, 0.793, 17.287], [6.1, 4.811, 18.989], [4.983, 9.123, 13.046], [6.806, 9.987, 19.398], [4.528, 4.722, 15.583], [1.252, 5.039, 16.086], [2.794, 3.703, 16.302], [8.058, 9.535, 15.25], [4.379, 7.937, 14.495], [10.107, 1.363, 17.7], [6.286, 10.439, 15.919], [1.74, 8.086, 14.087], [1.592, 1.799, 11.651], [1.594, 10.036, 14.12], [10.506, 6.509, 15.736], [4.393, 6.162, 12.157], [9.782, 1.759, 13.959], [8.51, 4.811, 16.383]]}, "run_times": ["melt and quench of 2 cells with the learned potential PET-MAD, 64 runs (180 atoms): 2,368 to 6,278 s each on 4 vCPUs (AMD EPYC, Intel Xeon).", "r²SCAN relaxation, 126 runs (180 atoms): 95 to 953 s each on 16 vCPUs (AMD EPYC, Intel Xeon).", "HSE06 single point, 4 runs (180 atoms): 495 to 912 s each on 16 vCPUs (AMD EPYC, Intel Xeon)."]}